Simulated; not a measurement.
{"formula": "Na2TlPuCl8", "space_group": "P2/m", "property": "relaxed structure and formation energy", "method": {"name": "r²SCAN+U (U = 1 eV on Pu)", "program": "dft", "known_error": "On 18 oxides and halides of Np and Pu in our tests, each left out of the fit of its elements' energies, it missed measured formation enthalpies by 0.04 eV per atom on average, but, partly against estimated enthalpies, it put some halides 0.05 to 0.27 too low."}, "notes": ["The values with spin–orbit coupling rest on a further run, with no atom moved and the spins started along c. All the others leave it out.", "The hull is built from a list of measured and predicted phases of these elements, in the same method. Most of those were relaxed by a learned potential and then loosely by DFT, which in a few left the potential's cell as it was.", "The energies of the metals with a U, and of O₂, F₂ and Cl₂, each have a shift that is fitted to measured formation enthalpies.", "The density takes Pu's mass number as 244.", "A label such as Cl1 counts that element's sites, in the structure's order.", "The formation energy is relative to bcc Na, hcp Tl, Pu's fitted energy and Cl₂'s fitted energy.", "Our list of phases has no other structure of this formula, so none was compared.", "The moments on plutonium are the spins alone, without the orbital moment, which opposes the spin and is usually as large or larger. The real moments on plutonium, and their order, may be quite different, or they may vanish. With five 5f electrons plutonium's real moment is about 1 μB at most, and with six it is zero, so a larger spin here doesn't mean a larger real moment.", "Plutonium has no stable isotope, so this crystal is radioactive.", "Its gap is called direct or indirect in the zone of the magnetic cell, which is twice as large as the crystal's primitive cell and folds its bands.", "Its two gaps alone don't show whether spin–orbit coupling has inverted the bands.", "The formation energy isn't corrected for spin–orbit coupling.", "In our tests on NpO₂ and PuO₂, the gap in r²SCAN+U was 0.9 to 1.4 eV too narrow (against the measured gaps in McCleskey et al., J. Appl. Phys. 113, 013515, 2013).", "With spin–orbit coupling a gap in r²SCAN+U is usually too narrow, unless the bands are inverted, so it needn't be nearer the real one than the gap without.", "r²SCAN+U can choose the wrong magnetic order, or give one to a crystal that really has none."], "caution": "Some of these results are doubtful; see the notes after them.", "structure": {"cell": {"a": 6.261, "b": 8.349, "c": 6.418, "beta": 92.96}, "sites": [["Na", "2i", 0, 0.249, 0], ["Tl", "1g", 0.5, 0, 0.5], ["Pu", "1h", 0.5, 0.5, 0.5], ["Cl", "2m", 0.2513, 0, 0.1815], ["Cl", "2n", 0.2332, 0.5, 0.163], ["Cl", "4o", 0.2754, 0.2425, 0.6588]], "relaxed_in": "r²SCAN+U (U = 1 eV on Pu)", "before_relaxation": {"source": "a calculated one from the Alexandria database", "space_group": "P2/m", "cell": {"a": 6.337, "b": 8.896, "c": 6.486, "beta": 94.67}, "sites": [["Na", "2i", 0, 0.2523, 0], ["Tl", "1g", 0.5, 0, 0.5], ["Pu", "1h", 0.5, 0.5, 0.5], ["Cl", "2m", 0.1915, 0, 0.1798], ["Cl", "2n", 0.2259, 0.5, 0.1816], ["Cl", "4o", 0.2924, 0.2852, 0.6676]]}}, "values": {"formation_energy_eV_per_atom": -1.776, "energy_above_hull_meV_per_atom": 30, "band_gap_eV": 0.88, "gap_is_direct": true, "least_direct_gap_eV": 0.88, "density_g_per_cm3": 3.86, "volume_Å3_per_atom": 27.92, "magnetic_order": "antiferromagnetic", "kind_of_order_is_decided_in_this_method": false, "net_moment_μB_per_formula_unit": 0.0, "band_gap_with_spin_orbit_eV": 0.46, "dimensions_of_bonding": 3, "is_polar": false, "nearest_neighbours_Å": {"Tl–Cl": 2.5, "Pu–Cl": 2.66, "Na–Cl": 2.73}, "neighbours": {"Na": "6 Cl (2 at 2.73, 2 at 2.82 and 2 at 2.86 Å) [NaCl₆ octahedron, angles 80 to 98°]", "Tl": "6 Cl (2 at 2.50 and 4 at 2.69 Å) [TlCl₆ octahedron, angles 83 to 97°]", "Pu": "6 Cl (2 at 2.66 and 4 at 2.79 Å) [PuCl₆ octahedron, angles 79 to 101°]", "Cl1": "1 Tl at 2.50 Å and 2 Na at 2.82 Å", "Cl2": "1 Pu at 2.66 Å and 2 Na at 2.73 Å", "Cl3": "1 Tl at 2.69 Å, 1 Pu at 2.79 Å and 1 Na at 2.86 Å"}, "lowest_mixture_of_other_formulas": [{"formula": "Na2PuCl6", "space_group": "P4_2/mnm", "share_of_atoms": 0.562, "formation_energy_eV_per_atom": -2.075, "structure_is_from": "OQMD"}, {"formula": "Tl2PuCl6", "space_group": "P2_1/c", "share_of_atoms": 0.188, "formation_energy_eV_per_atom": -1.707, "structure_is_by_analogy": true}, {"formula": "Na3TlCl6", "space_group": "P-31c", "share_of_atoms": 0.139, "formation_energy_eV_per_atom": -1.602, "structure_is_by_analogy": true}, {"formula": "TlCl3", "space_group": "C2/m", "share_of_atoms": 0.111, "formation_energy_eV_per_atom": -0.859, "structure_is_from": "the Materials Project"}], "energy_above_that_mixture_meV_per_atom": 30}, "notes_on_the_results": {"notes": ["DFT reaches this structure both by itself and after a learned potential has taken the relaxation's first steps. No distortion of lower symmetry was looked for, except any that an order of spins or orbitals brings, so the crystal may be unstable against one.", "The lowest orders that were compared lie within 1 meV per magnetic atom of each other, so in this method the crystal would order only below about 10 K, if at all, unless other pairs of spins couple more strongly.", "Through its 6 Cl, Na shares edges with 2 Na, and corners with 4 Tl and 4 Pu. Through its 6 Cl, Tl shares edges with 2 Pu, and corners with 8 Na. Through its 6 Cl, Pu shares edges with 2 Tl, and corners with 8 Na.", "The magnetic order is undecided, since the lowest states are too close to rank with confidence.", "Occupations of the f shells' natural orbitals, out of 1 for each spin, with U = 1 eV on Pu: Pu, majority 1.00, 0.99 × 4, 0.09, 0.06 and minority 0.05, 0.04, 0.03, 0.01 × 3, 0.00. These 5f orbitals are found without spin–orbit coupling, which would mix them, so the real states are combinations of them.", "The electrons with a U may settle in several states, and this is the lowest that a search found in this cell."]}, "run_times": {"relaxation_and_ground_state": ["The learned potential PET-OMat, first guess at the structure, which DFT may not use (12 atoms): 7 s on 4 vCPUs (AMD EPYC).", "r²SCAN+U single point, 10 runs (spin-polarised): from 55 s (24 atoms, 12 k-points, light settings) to 2.1 min (12 atoms, 36 k-points) on 4 vCPUs (Intel Xeon), summing to 15 min.", "r²SCAN+U single point, 12 runs (spin-polarised): from 29 s (24 atoms, 16 k-points, light settings) to 2.1 min (12 atoms, 128 k-points) on 16 vCPUs, summing to 11 min.", "r²SCAN+U search for the lowest filling of the orbitals, 4 runs (spin-polarised, light settings): from 69 s to 3.7 min (both of those: 12 atoms, 8 k-points) on 4 vCPUs (Intel Xeon), summing to 8.9 min.", "r²SCAN+U relaxation, 4 runs (12 atoms, spin-polarised): from 39 s (36 k-points, 2 steps) to 28 min (108 k-points, 22 steps) on 16 vCPUs (Intel Xeon), summing to 35 min.", "r²SCAN+U single point with band energies, 3 runs (24 atoms, spin-polarised): from 18 s (16 k-points, bands at 10 k-points) to 58 s (54 k-points, bands at 20 k-points) on 16 vCPUs, summing to 2.1 min.", "r²SCAN+U+SOC single point with band energies, 2 runs (24 atoms, 16 k-points): 6.7 min (bands at 10 k-points) and 31 min (with a search for the band edges over many further k-points) on 16 vCPUs (Intel Xeon).", "Together these used 25 vCPU-hours."]}}